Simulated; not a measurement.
{"formula": "Sc4C2BiS", "space_group": "P-6m2", "property": "plasma frequency and Fermi velocity", "method": {"name": "r²SCAN", "program": "The DFT code and BoltzTraP2 26.3.1", "known_error": "In our tests on 28 metals, its plasma frequencies missed the measured ones by 13% in the median and were mostly too high, most of all in the magnets Fe and FeSn, at 1.7 and 2.6 times the measured."}, "notes": ["BoltzTraP2 interpolated the bands from 840 irreducible k-points. The sums over the Fermi surface are at 300 K, without spin–orbit coupling. The plasma frequency is Drude's, unscreened. All electrons are taken to have one mean free path λ, which isn't calculated. Correlations that make electrons heavier are left out."], "structure": {"cell": {"a": 3.45, "c": 13.256}, "sites": [["Sc", "2g", 0, 0, 0.3687], ["Sc", "2h", "1/3", "2/3", 0.1878], ["C", "2i", "2/3", "1/3", 0.2736], ["Bi", "1a", 0, 0, 0], ["S", "1d", "1/3", "2/3", 0.5]], "relaxed_in": "r²SCAN", "starting_structure": "a calculated one from the Open Quantum Materials Database"}, "values": {"plasma_frequency_eV": 3.39, "rms_fermi_velocity_1e5_m_per_s": 5.97, "resistivity_times_mean_free_path_1e-16_ohm_m2": 33.2, "lowest_plasma_frequency_eV": 0.92, "highest_plasma_frequency_eV": 4.1, "resistivity_times_mean_free_path_along_best_axis_1e-16_ohm_m2": 23.9, "resistivity_times_mean_free_path_along_worst_axis_1e-16_ohm_m2": 156}, "ground_state": {"method": "r²SCAN", "program": "dft", "energy_above_hull_meV_per_atom": 0, "magnetic_order": "none"}, "notes_on_the_results": {"notes": ["The plasma frequency is 4.10 eV in the ab plane and 0.92 along c, with a root mean square of 3.39. On their own k-mesh, these sums have 0.21 states per eV and atom at the Fermi level.", "The resistivity times λ is 23.9 × 10⁻¹⁶ Ω m² in the ab plane and 156 along c, with a harmonic mean of 33.2."]}, "run_times": {"this_property": ["r²SCAN single point with band energies, 2 runs (8 atoms, 432 k-points): 18 s (bands at 72 k-points) and 33 s (bands at 120 k-points) on 4 vCPUs (AMD EPYC).", "r²SCAN single point with band energies, 5 runs (8 atoms, 432 k-points): from 9 s (bands at 320 k-points) to 21 s (bands at 840 k-points) on 16 vCPUs (AMD EPYC), summing to 77 s.", "BoltzTraP2, band interpolation and Boltzmann transport, 4 runs (8 atoms): from 8 s (3 bands, 72 irreducible k-points) to 11 s (4 bands, 840 irreducible k-points) on 4 vCPUs (AMD EPYC), summing to 35 s.", "Together these used 26 vCPU-minutes."]}}